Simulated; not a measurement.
{"material": "amorphous Si₈₄C₁₆ at 2.512 g/cm³", "nominal_atomic_percent": {"C": 16.0, "Si": 84.0}, "how_its_cells_were_made": "Learned potentials (NEPs) cooled 6 melts of about 100 atoms (starting temperature 2600 to 3400 K) at 6.3 to 110 K/ps, at the stated density. Of several coolings of each, the amorphous one of lowest energy was annealed by the learned potential PET-MAD. The amorphous ones were 1 from NEP89 and 5 from the NEP fitted to PBEsol. VASP, in r²SCAN+rVV10 without spin, then relaxed each glass's atoms at 0 K. Springs hindered gas molecules from forming while it was hot. The density is an input. So fast a quench leaves far more dangling bonds than a real film has, and the composition may really crystallise or unmix.", "cell": "Number 4 of 6. One cell's values scatter about the glass's.", "atoms_in_the_cell": {"C": 16, "Si": 84}, "structure": {"method": "A learned potential's quench, last relaxed in r²SCAN+rVV10 by our DFT code.", "cubic_cell_side_angstrom": 11.903, "positions_angstrom": {"C": [[4.4, 2.15, 1.75], [3.29, 11.81, 8.25], [6.73, 2.71, 11.77], [3.34, 11.07, 1.44], [3.77, 3.65, 11.23], [4.61, 2.65, 8.33], [1.52, 8.05, 11.28], [6.11, 11.55, 0.81], [6.45, 10.84, 8.78], [11.76, 11.12, 8.79], [1.7, 1.71, 0.59], [4.26, 0.81, 10.85], [4.29, 9.62, 10.61], [1.74, 2.07, 9.43], [2.08, 9.09, 8.46], [1.76, 11.12, 10.71]], "Si": [[8.1, 2.72, 1.24], [2.23, 2.62, 5.88], [6.78, 9.31, 3.21], [11.8, 10.96, 10.74], [9.39, 0.84, 0.99], [9.89, 4.26, 0.92], [7.88, 5.69, 7.58], [8.94, 11.54, 6.36], [9.54, 1.13, 4.65], [3.18, 7.83, 2.37], [5.91, 5.5, 1.7], [11.52, 3.87, 2.58], [5.4, 5.0, 5.75], [8.61, 8.5, 9.83], [7.85, 11.23, 0.19], [2.36, 5.33, 8.41], [1.62, 0.2, 9.14], [3.97, 0.54, 2.71], [9.98, 11.78, 8.42], [0.68, 1.69, 2.24], [9.65, 1.99, 9.35], [4.92, 8.07, 9.6], [7.62, 2.93, 10.07], [8.52, 7.71, 0.14], [0.09, 5.59, 6.1], [3.33, 5.36, 10.61], [1.16, 3.27, 7.99], [8.43, 9.48, 1.58], [8.16, 10.82, 9.79], [0.32, 9.2, 0.4], [10.22, 5.89, 7.59], [11.85, 4.58, 11.36], [5.46, 1.36, 0.3], [3.82, 1.39, 7.15], [0.63, 7.36, 4.77], [3.84, 10.15, 5.25], [6.24, 11.62, 2.74], [5.6, 5.78, 9.77], [2.94, 10.3, 7.34], [10.53, 4.71, 4.54], [2.82, 6.69, 4.37], [5.2, 0.31, 5.65], [2.03, 1.06, 4.08], [2.71, 0.21, 0.01], [0.25, 9.43, 8.03], [2.43, 9.41, 10.31], [10.71, 3.57, 7.98], [9.14, 6.41, 3.62], [6.81, 0.06, 7.31], [4.69, 11.27, 9.64], [6.7, 8.92, 8.42], [10.76, 0.28, 2.77], [0.73, 2.39, 11.01], [10.69, 7.75, 8.94], [6.51, 7.43, 6.55], [4.2, 7.85, 5.94], [3.63, 2.32, 9.92], [9.62, 3.09, 5.9], [10.23, 9.88, 2.99], [8.27, 5.84, 1.52], [1.39, 4.87, 1.36], [5.37, 8.08, 1.83], [2.45, 6.78, 0.44], [4.55, 4.53, 7.94], [5.53, 4.23, 11.64], [4.91, 3.54, 2.99], [6.47, 2.24, 8.21], [10.78, 1.1, 11.14], [2.95, 3.06, 0.9], [9.62, 9.63, 5.24], [4.81, 10.12, 0.54], [6.06, 2.43, 4.75], [3.39, 4.36, 4.61], [10.75, 7.44, 0.65], [7.66, 1.6, 3.32], [0.06, 9.42, 5.7], [1.61, 10.66, 4.38], [2.0, 9.89, 2.13], [7.37, 3.6, 6.51], [3.11, 7.57, 8.06], [7.98, 5.32, 9.92], [11.05, 7.65, 2.95], [7.96, 8.04, 4.85], [0.1, 6.87, 10.68]]}}, "density": {"method": "It's an input.", "g_per_cm3": 2.51}, "pressure": {"method": "The static pressure at that density, in r²SCAN+rVV10 by our DFT code.", "known_error": "It was within 1.5 GPa of VASP's in 19 films. It depends on the quench, and isn't a prediction of a deposited film's stress.", "gpa": -0.8}, "thermal_conductivity": {"method": "Calculated by the harmonic theory of Allen and Feldman, in r²SCAN+rVV10 without spin, by our plane-wave PAW DFT code. That relaxed the cell's atoms again at its volume, to 0.003 eV/Å, and found its force constants by perturbation theory, at 500 eV and the k-point (¼, ¼, ¼). They were interpolated to 4×4×4 wavevectors. The long-ranged forces of the Born charges are left out in this cell, where the filled and empty levels at that k-point, which may be a defect's, lie within 0.5 eV, and the levels there are smeared by 0.05 eV. A mode's diffusivity sums its couplings to the others by the heat flux, and we gave that sum's delta function a Gaussian's standard deviation of 1.2 meV, which is four spacings of the lower half of the modes. The modes have Bose–Einstein statistics, and the structure is frozen at every temperature. Anharmonicity, the long free paths of sound waves, any electrons' heat and a film's interfaces are left out.", "known_error": "It failed its check, and can read far too low. For 17 films of silicon nitride, silicon and carbon at room temperature, it gave a median 0.7 of the measured value, and 0.4 to 1.0 for eight in ten. It told them apart no better than one constant does. Hydrogenated silicon came out at a third of the measured value, and a bulk diamond-like carbon at under a tenth. Three carbon films read 0.8 to 1.5 at room temperature, and 0.4 to 0.9 at 100 K.", "cautions": ["Some of these results are doubtful; see the notes after them."], "at_300_k_w_per_m_k": 0.729, "along_x_y_and_z_at_300_k_w_per_m_k": [0.685, 0.842, 0.66], "by_temperature_w_per_m_k": {"100 K": 0.396, "150 K": 0.547, "200 K": 0.638, "250 K": 0.694, "300 K": 0.729, "400 K": 0.769, "500 K": 0.789, "600 K": 0.8}, "notes_on_the_results": {"cautions": ["In this cell, halving or doubling the Gaussian changes the value at 100 K by 14%."]}}, "run_times": ["r²SCAN+rVV10 relaxation, perturbation theory and Allen–Feldman sums in our DFT code (100 atoms): 589 s on 16 vCPUs (AMD EPYC)."]}